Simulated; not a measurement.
{"formula": "Sr2ScGaTe5", "space_group": "Cmc2_1", "property": "spin–orbit splittings at the band edges", "method": {"name": "r²SCAN with spin–orbit coupling", "program": "dft", "known_error": "In our tests on 11 semiconductors with no atom heavier than tellurium, r²SCAN's split-off energies were typically 5% under the measured ones (in Carrier and Wei, arXiv:cond-mat/0403409), while its gaps are usually too narrow, and its spin splittings have had only one test against measurement (Sakano et al., arXiv:1205.3005)."}, "notes": ["The bands, and so the gap, were made self-consistent with spin–orbit coupling, with no atom moved.", "Coordinates of k are in the reciprocal axes of the conventional cell.", "The remaining notes are on the crystal's structure and ground state.", "Without spin–orbit coupling, a narrow gap in r²SCAN+rVV10 of a compound of Sb, Te, Hg or Tl can be too wide as well as too narrow.", "With spin–orbit coupling a gap in r²SCAN+rVV10 is usually too narrow, so it needn't be nearer the real one than the gap without."], "structure": {"cell": {"a": 4.292, "b": 19.579, "c": 13.624}, "sites": [["Sr", "4a", 0, 0.1202, 0], ["Sr", "4a", 0, 0.1281, 0.3635], ["Sc", "4a", 0, 0.207, 0.6594], ["Ga", "4a", 0, 0.4388, 0.2514], ["Te", "4a", 0, 0.0488, 0.6376], ["Te", "4a", 0, 0.2923, 0.0162], ["Te", "4a", 0, 0.3093, 0.313], ["Te", "4a", 0, 0.3523, 0.6796], ["Te", "4a", 0, 0.4983, 0.9162]], "relaxed_in": "r²SCAN+rVV10", "starting_structure": "a calculated one from the Alexandria database"}, "values": {"r²SCAN_gap_without_the_coupling_eV": 0.97, "r²SCAN_gap_with_the_coupling_eV": 0.72, "valence_top_at": "Γ", "conduction_bottom_at": "near k = (0.01, 0.01, 0)", "valence_spin_splitting_meV": 0, "valence_spin_splitting_coefficient_α_eV_Å": 0.1, "conduction_spin_splitting_meV": 14, "conduction_spin_splitting_coefficient_α_eV_Å": 0.69}, "ground_state": {"method": "r²SCAN+rVV10", "program": "dft", "energy_above_hull_meV_per_atom": 16, "magnetic_order": "none"}, "notes_on_the_results": {"notes": ["Without the coupling, the valence edge at Γ has three levels within 9.0 meV. With it, the second pair of levels there lies 33 meV lower than the first, and the third 440 meV lower. The closest fit to one threefold level has a split-off energy of 424 meV. That doesn't count as a value, since without the coupling another level lies 386 meV lower, and the coupling here may be strong enough to mingle the two.", "Without the coupling, the conduction edge isn't a threefold level that lies clear of the other bands, so it gets no split-off energy.", "Spins at the valence edge: the band's two branches lie within 1 meV of each other. Near Γ they part by 2αk, with a linear coefficient α of 0.10 eV Å along [1 0 0], under 0.05 along [0 1 0], and next to nothing at right angles to both. The spins mix Rashba's pattern with Dresselhaus's. Their component along any one axis makes up at most 89% of their squared length, with each direction of k weighted by its splitting squared. Rashba's pattern makes up 82% of the spins' squared length, with the same weights.", "Spins at the conduction edge: the band's two branches lie 14 meV apart. The edge lies 0.010 Å⁻¹ from Γ, where time reversal makes them meet, and 4.1 meV lower than the band there. Near Γ they part by 2αk, with a linear coefficient α of 0.69 eV Å along [1 0 0] and next to nothing across it. The spins keep mostly to one axis, along [0 1 0]. Their component along it makes up 99% of their squared length, with each direction of k weighted by its splitting squared. Rashba's pattern makes up 59% of the spins' squared length, with the same weights."]}, "run_times": {"this_property": ["r²SCAN single point, 2 runs (18 atoms): 18 s (20 k-points) and 52 s (80 k-points) on 4 vCPUs (AMD EPYC).", "r²SCAN single point with band energies, 2 runs (18 atoms, 80 k-points): 18 s (bands at 4 k-points) and 45 s (bands at 69 k-points) on 16 vCPUs (AMD EPYC).", "r²SCAN+SOC single point with band energies (18 atoms, 40 k-points, with a search for the band edges over many further k-points): 3.1 min on 16 vCPUs (AMD EPYC).", "Together these used 71 vCPU-minutes."]}}